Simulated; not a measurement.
{"formula": "ZnNi2O4", "space_group": "I4_1/a", "property": "electronic permittivity and Born charges", "method": {"name": "HSE06 perturbation theory, with the ions held, on the structure from r²SCAN+U (U = 2.4 eV on Ni), in its magnetic order", "program": "dft", "known_error": "In our tests of HSE06 on 15 magnetic insulators, beside four in which it gave no value or didn't finish, the electronic permittivity was typically 6% from the measured one, and no crystal's mean error was much over 10%, except in two compounds of Eu, whose values were 20 and 51% too high."}, "notes": ["The indices and the reflectance, at normal incidence, hold well below the gap and above the vibrations, and the polarisability is by Clausius and Mossotti's relation. A single permittivity is a mean over directions, and the single index and the reflectance follow from the mean electronic permittivity. The principal indices are listed lowest first, and the birefringence is their spread.", "Tensors have x along a and y in the plane of a and b, and a Born tensor is that of the atom at its site's listed position, with a row for each direction of the field.", "The structure's stability wasn't tested in HSE06.", "The remaining notes are on the crystal's structure and ground state.", "In our tests on oxides, the gap in r²SCAN with a U missed measured ones by 0.5 eV on average, and was about as often too wide as too narrow.", "r²SCAN+U can choose the wrong magnetic order, or give one to a crystal that really has none."], "caution": "Some of these results are doubtful; see the notes after them.", "structure": {"origin_choice": 2, "cell": {"a": 5.861, "c": 8.013}, "sites": [["Zn", "4a", 0, 0.25, 0.125], ["Ni", "8d", 0, 0, 0.5], ["O", "16f", 0.0225, 0.0224, 0.7356]], "relaxed_in": "r²SCAN+U (U = 2.4 eV on Ni)", "starting_structure": "a calculated one from the Materials Project"}, "values": {"electronic_permittivity": 6.17, "refractive_index": 2.48, "principal_refractive_indices": [2.447, 2.447, 2.555], "birefringence": 0.108, "reflectance_below_the_gap": 0.181, "electronic_polarisability_Å3_per_formula_unit": 10.4, "electronic_permittivity_tensor": [[5.99, 0, 0], [0, 5.99, 0], [0, 0, 6.53]], "born_charges_e": [{"site": "Zn", "mean": 2.4, "tensor": [[2.37, 0.18, 0], [-0.18, 2.37, 0], [0, 0, 2.47]]}, {"site": "Ni", "mean": 2.44, "tensor": [[1.99, -0.24, 0.39], [-0.07, 2.9, 0.93], [0.09, 1.15, 2.42]]}, {"site": "O", "mean": -1.82, "tensor": [[-1.77, -0.33, -0.09], [-0.32, -1.86, -0.11], [-0.11, -0.12, -1.83]]}]}, "ground_state": {"method": "r²SCAN+U", "program": "dft", "energy_above_hull_meV_per_atom": 0, "magnetic_order": "ferromagnetic"}, "notes_on_the_results": {"notes": ["Where the gap without exact exchange is narrow or closed, as it is here, HSE06's electronic permittivity can be far off."]}, "run_times": {"this_property": ["HSE06 single point (14 atoms, 4×4×4 k-mesh, spin-polarised): 2.2 min on 16 vCPUs (Intel Xeon).", "HSE06 DFPT permittivity and Born charges with their ground state (14 atoms, 4×4×4 k-mesh, 6×6×6 k-mesh for the field's response in a reduced basis, 2×2×2 k-mesh for the exact exchange in that response, spin-polarised): 23 min on 16 vCPUs (AMD EPYC).", "Together these used 6.7 vCPU-hours."]}}